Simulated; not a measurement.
{"material": "AuIn₂ on Ge(111)", "family": "metallic compounds on silicon and germanium", "design": {"semiconductor": "Ge", "face": "(111)", "contact": "AuIn2"}, "name": "AuIn₂ on Ge(111)", "semiconductor": "Ge", "semiconductor_face": "(111)", "contact": "AuIn2", "contact_structure": "relaxed from COD 9009001", "contact_space_group": "Fm-3m", "spin": "none, so any magnetic order is left out", "terminating_element": null, "segregated_element": null, "method": "Periodic cells of alternating semiconductor and contact, each with two interfaces and its own orientation of the contact, which takes the strain. The learned potential PET-MAD chose each cell's endings and arrangement. Our DFT code then relaxed all but the semiconductor's middle in r²SCAN (PAW, 480 eV). A barrier joins r²SCAN's Fermi level to the bulk's HSE06 band edges through the electrostatic potential in that middle, with spin–orbit coupling in the valence edge. It and the interface energy are means of the cell's two interfaces. The interface energy is against the bulk semiconductor and the strained contact, whose strain energy is the learned potential's, at the chemical potentials given, which are in the middle of any range that is left free, and against the pure element for any added atoms. That with no reservoir has each cell at the potentials that favour it least, of those that the two crystals allow. A relaxation has settled once its forces are under 0.12 eV/Å and the next step promises under 0.03 eV, or once they are under 0.35 eV/Å and two steps have gained under 0.03 eV.", "check_against_measurements": {"summary": "This method failed its comparison with measurements on such contacts. Against published barriers of 12 compound contacts on Si and Ge, half of them sputtered nitrides and most with one reading, it was 0.30 eV off (root mean square). The difference between two contacts was 0.36 eV off, which is worse than the 0.26 eV of predicting none, and had the right sign in only 7 of 18 pairs that differ by 0.2 eV or more. Three of the nitrides, including the worst miss, had an amorphous layer at the interface, which the calculation lacks, but it fails without them too. SiGe and interface energies are unchecked. So these values are this method's, and aren't known to be a real contact's.", "properties": {}}, "known_limit": "In the comparison with measurements, six of the seven contacts on Ge whose electron barriers were calculated under 0.35 eV measure 0.49 to 0.60 eV. So a low calculated electron barrier on Ge, or a high one for holes, is probably not a real contact's.", "notes": ["with one cell, the barrier is that of the arrangement found, and another search could give a different one", "every interface is clean and at 0 K; the search lets the outer 3 to 4 Å of each crystal mix, which for a reactive metal can take up most or all of the contact, as that may be only 11 Å thick", "the search is short and can miss the lowest arrangement, and the barriers have no image lowering or band bending", "the k-mesh is shifted to leave out the zone's centre, so states at a band's very edge aren't sampled; a negative barrier means that the Fermi level lies in the band, and its size is rough", "VASP supplied the band edges' small steps from the k-mesh to the true extrema, and the spin–orbit shift"], "caution": "Some of these results are doubtful; see the notes after them.", "electron_barrier_eV": 0.71, "hole_barrier_eV": -0.06, "hse06_band_gap_eV": 0.65, "interface_energy_J_per_m2": 0.54, "interface_energy_with_no_reservoir_J_per_m2": 0.54, "values_are": "means over the cells", "cells_without_a_result": 0, "barrier_standard_error_eV": 0.14, "barrier_standard_error_is": "from the 0.14 eV by which such a contact's cells usually scatter", "chemical_potentials_against_the_elements_eV": {"Ge": 0.0, "Au": -0.47, "In": -0.23}, "cells": [{"contact_face": "(111)", "contact_strains_percent": [-0.3, -0.3], "area_angstrom2": 55.8, "formula": "Au12Ge64In24", "electron_barrier_eV": 0.71, "hole_barrier_eV": -0.06, "interface_energy_J_per_m2": 0.54, "k_mesh": [4, 4, 1], "largest_force_eV_per_angstrom": 0.04, "relaxation_settled": true, "thickest_mixed_layer_angstrom": 0.0, "contact_atoms": 36, "contact_atoms_over_3.6_angstrom_from_the_semiconductors": 28, "structure_from_the_learned_potential": {"lattice_angstrom": [[8.027, 0.0, 0.0], [-4.013, 6.951, 0.0], [4.0, -2.307, 41.988]], "species": ["In", "In", "In", "Au", "Au", "Au", "In", "In", "In", "Ge", "Ge", "Ge", "Ge", "Ge", "Ge", "Ge", "Ge", "Ge", "Ge", "Ge", "Ge", "Ge", "Ge", "Ge", "Ge", "Ge", "Ge", "Ge", "Ge", "Ge", "Ge", "Ge", "Ge", "Ge", "Ge", "Ge", "Ge", "Ge", "Ge", "Ge", "Ge", "Ge", "Ge", "Ge", "Ge", "Ge", "Ge", "Ge", "Ge", "Ge", "Ge", "Ge", "Ge", "Ge", "Ge", "Ge", "Ge", "Ge", "Ge", "Ge", "Ge", "Ge", "Ge", "Ge", "Ge", "Ge", "Ge", "Ge", "Ge", "Ge", "Ge", "Ge", "Ge", "In", "In", "In", "Au", "Au", "Au", "In", "In", "In", "In", "In", "In", "Au", "Au", "Au", "In", "In", "In", "In", "In", "In", "Au", "Au", "Au", "In", "In", "In"], "cartesian_positions_angstrom": [[4.78, 3.613, -16.152], [0.521, 5.803, -16.157], [0.753, 1.018, -16.156], [2.018, 3.478, -15.592], [6.032, 1.162, -15.541], [-1.991, 5.793, -14.68], [-0.538, 3.299, -14.419], [3.141, 5.78, -14.423], [3.449, 1.354, -14.419], [-1.995, 5.794, -12.098], [3.968, 2.237, -11.929], [2.111, 5.784, -11.934], [-0.034, 2.402, -11.93], [5.953, 3.495, -11.11], [0.061, 0.054, -11.11], [0.033, 6.877, -11.108], [2.015, 3.475, -11.062], [5.981, 3.484, -8.631], [0.036, 0.034, -8.631], [0.022, 6.908, -8.63], [2.012, 3.475, -8.6], [6.026, 1.158, -7.801], [4.003, 4.665, -7.784], [-0.014, 4.604, -7.783], [2.048, 1.155, -7.784], [2.007, 1.158, -5.325], [0.0, 4.634, -5.325], [6.02, 1.158, -5.325], [4.013, 4.634, -5.325], [4.013, 2.317, -4.506], [2.007, 5.793, -4.506], [0.0, 2.317, -4.506], [-2.007, 5.793, -4.506], [4.013, 2.317, -2.048], [2.007, 5.793, -2.048], [0.0, 2.317, -2.048], [-2.007, 5.793, -2.048], [-2.007, 3.476, -1.229], [-4.013, 6.951, -1.229], [2.007, 3.476, -1.229], [0.0, 6.951, -1.229], [6.02, 3.476, 1.229], [4.013, 6.951, 1.229], [2.007, 3.476, 1.229], [0.0, 6.951, 1.229], [0.0, 4.634, 2.048], [2.007, 1.158, 2.048], [4.013, 4.634, 2.048], [6.02, 1.158, 2.048], [0.0, 4.634, 4.506], [2.007, 1.158, 4.506], [4.013, 4.634, 4.506], [6.02, 1.158, 4.506], [2.007, 5.793, 5.325], [4.013, 2.317, 5.325], [-2.007, 5.793, 5.325], [0.0, 2.317, 5.325], [0.01, 2.287, 7.783], [4.028, 2.347, 7.783], [1.966, 5.795, 7.784], [-2.012, 5.792, 7.801], [2.002, 3.475, 8.599], [-1.968, 3.467, 8.632], [3.992, 0.044, 8.63], [3.978, 6.918, 8.63], [1.996, 3.477, 11.059], [3.982, 0.073, 11.108], [-1.944, 3.46, 11.109], [3.952, 6.897, 11.106], [0.043, 4.713, 11.927], [4.042, 4.549, 11.929], [1.901, 1.167, 11.928], [6.01, 1.159, 12.098], [0.871, 1.176, 14.415], [4.544, 3.656, 14.417], [0.557, 5.595, 14.416], [6.006, 1.154, 14.676], [-2.021, 5.794, 15.539], [1.991, 3.476, 15.594], [3.492, 1.151, 16.15], [-0.776, 3.337, 16.15], [3.256, 5.936, 16.154], [6.005, 1.163, 17.953], [1.993, 3.485, 18.328], [-2.018, 5.802, 18.29], [-0.728, 3.424, 19.044], [3.306, 5.87, 19.047], [3.407, 1.157, 19.045], [0.652, 5.781, 20.076], [0.672, 1.174, 20.074], [4.655, 3.496, 20.073], [-0.693, 3.482, 21.912], [3.342, 5.822, 21.913], [3.351, 1.161, 21.912], [0.694, 5.736, 22.945], [0.71, 1.232, 22.945], [4.605, 3.5, 22.943], [6.013, 1.171, 23.66], [2.001, 3.488, 24.036], [-2.013, 5.807, 23.694]]}, "structure_relaxed_in_r2scan": {"lattice_angstrom": [[8.027, 0.0, 0.0], [-4.013, 6.951, 0.0], [3.919, -2.39, 42.007]], "species": ["In", "In", "In", "Au", "Au", "Au", "In", "In", "In", "Ge", "Ge", "Ge", "Ge", "Ge", "Ge", "Ge", "Ge", "Ge", "Ge", "Ge", "Ge", "Ge", "Ge", "Ge", "Ge", "Ge", "Ge", "Ge", "Ge", "Ge", "Ge", "Ge", "Ge", "Ge", "Ge", "Ge", "Ge", "Ge", "Ge", "Ge", "Ge", "Ge", "Ge", "Ge", "Ge", "Ge", "Ge", "Ge", "Ge", "Ge", "Ge", "Ge", "Ge", "Ge", "Ge", "Ge", "Ge", "Ge", "Ge", "Ge", "Ge", "Ge", "Ge", "Ge", "Ge", "Ge", "Ge", "Ge", "Ge", "Ge", "Ge", "Ge", "Ge", "In", "In", "In", "Au", "Au", "Au", "In", "In", "In", "In", "In", "In", "Au", "Au", "Au", "In", "In", "In", "In", "In", "In", "Au", "Au", "Au", "In", "In", "In"], "cartesian_positions_angstrom": [[4.778, 3.593, -16.16], [0.516, 5.782, -16.145], [0.758, 1.004, -16.167], [2.031, 3.471, -15.542], [6.038, 1.162, -15.478], [-1.996, 5.784, -14.7], [-0.519, 3.31, -14.37], [3.161, 5.785, -14.372], [3.448, 1.34, -14.382], [-1.993, 5.781, -12.086], [3.963, 2.218, -11.882], [2.128, 5.78, -11.886], [-0.046, 2.404, -11.874], [5.938, 3.492, -11.09], [0.08, 0.051, -11.095], [0.026, 6.859, -11.096], [2.013, 3.473, -11.057], [5.976, 3.477, -8.615], [0.037, 0.035, -8.62], [0.025, 6.9, -8.622], [2.014, 3.475, -8.593], [6.023, 1.153, -7.804], [4.002, 4.666, -7.786], [-0.018, 4.601, -7.789], [2.048, 1.155, -7.79], [2.007, 1.158, -5.325], [0.0, 4.634, -5.325], [6.02, 1.158, -5.325], [4.013, 4.634, -5.325], [4.013, 2.317, -4.506], [2.007, 5.793, -4.506], [0.0, 2.317, -4.506], [-2.007, 5.793, -4.506], [4.013, 2.317, -2.048], [2.007, 5.793, -2.048], [0.0, 2.317, -2.048], [-2.007, 5.793, -2.048], [-2.007, 3.476, -1.229], [-4.013, 6.951, -1.229], [2.007, 3.476, -1.229], [0.0, 6.951, -1.229], [6.02, 3.476, 1.229], [4.013, 6.951, 1.229], [2.007, 3.476, 1.229], [0.0, 6.951, 1.229], [0.0, 4.634, 2.048], [2.007, 1.158, 2.048], [4.013, 4.634, 2.048], [6.02, 1.158, 2.048], [0.0, 4.634, 4.506], [2.007, 1.158, 4.506], [4.013, 4.634, 4.506], [6.02, 1.158, 4.506], [2.007, 5.793, 5.325], [4.013, 2.317, 5.325], [-2.007, 5.793, 5.325], [0.0, 2.317, 5.325], [0.012, 2.287, 7.785], [4.032, 2.352, 7.788], [1.966, 5.797, 7.788], [-2.008, 5.8, 7.802], [2.001, 3.478, 8.592], [-1.961, 3.476, 8.614], [3.989, 0.053, 8.62], [3.978, 6.918, 8.618], [2.002, 3.481, 11.055], [3.991, 0.095, 11.093], [-1.924, 3.463, 11.088], [3.936, 6.904, 11.092], [0.053, 4.736, 11.881], [4.059, 4.551, 11.872], [1.888, 1.173, 11.883], [6.009, 1.175, 12.083], [0.859, 1.181, 14.369], [4.542, 3.654, 14.367], [0.574, 5.624, 14.377], [6.015, 1.178, 14.697], [-2.018, 5.803, 15.472], [1.992, 3.492, 15.535], [3.509, 1.185, 16.144], [-0.75, 3.38, 16.148], [3.267, 5.963, 16.164], [5.995, 1.152, 17.942], [1.996, 3.489, 18.305], [-2.014, 5.784, 18.257], [-0.712, 3.42, 19.027], [3.324, 5.872, 19.051], [3.391, 1.165, 19.031], [0.676, 5.819, 20.101], [0.67, 1.182, 20.088], [4.688, 3.505, 20.102], [-0.706, 3.454, 21.908], [3.304, 5.768, 21.899], [3.304, 1.132, 21.899], [0.656, 5.717, 22.949], [0.676, 1.214, 22.968], [4.601, 3.473, 22.973], [5.996, 1.148, 23.696], [1.986, 3.473, 24.051], [-2.033, 5.802, 23.744]]}}], "notes_on_the_results": {"notes": ["at hole barriers under 0.02 eV the Fermi level is inside r²SCAN's own valence band, whose holes may hold the barrier up"]}, "run_times": ["structure search with the learned potential PET-MAD (100 atoms): 389 s on 16 vCPUs (AMD EPYC).", "r²SCAN relaxation in our DFT code (100 atoms): 97 s on 16 vCPUs (AMD EPYC).", "r²SCAN single point in our DFT code (100 atoms): 393 s on 16 vCPUs (AMD EPYC)."]}